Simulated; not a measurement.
{"fragment": "Al(EtCp)Cl2", "formula": "AlC7H9Cl2", "abbreviations": {"EtCp": "ethylcyclopentadienyl, C7H9"}, "face": "NiAl(110)", "about": "Part of a network of reactions for the thermal atomic layer deposition of NiAl on itself. The slab was cut from the crystal at rev-vdW-DF2's lattice (a = 2.881 Å), and is 6.2 Å thick, with its lowest 50% of atoms held and Al and Ni outermost. In rev-vdW-DF2 it had the lowest surface energy of 8 endings of 5 low-index faces that aren't polar, each in its smallest cell, at chemical potentials midway between those of the film's equilibria with its two neighbouring solids. In rev-vdW-DF2's tests of this slab with Cl, CO and an adatom, a finer k-mesh than the energies' moved an energy of adsorption by up to 0.02 eV (1.2%), a wider cell (where the site was the same) by 0.01 eV (1.1%), and more held layers by 0.04 eV (2.9%), where the percentages are of those energies' mean size.", "method": "Plane-wave PAW DFT. rev-vdW-DF2 made the structures and vibrations, from starts that learned potentials proposed, and r²SCAN+rVV10, optB88-vdW and RPBE are single points on those structures. optB88-vdW is close kin to rev-vdW-DF2, so their agreement shows little, and RPBE has no dispersion, so it binds large fragments too weakly. A star marks what is adsorbed. Each fragment is alone in its cell on a clean face, where a film that grows is crowded and rough. Energies are electronic, with no zero-point energy unless they say so. The slab is Al56Ni56, with its lowest 56 atoms held, in a cell of 1.64 nm² by 25 Å, with a dipole correction. Its k-mesh is 2×2 shifted for structures and 3×3 for energies, which are extrapolated from a Gaussian smearing of 0.2 eV. Each energy had a search for lower electronic states. rev-vdW-DF2's also tested for a magnet, and the other methods have spin only where it found one. Free molecules and solids were relaxed in rev-vdW-DF2 too, in cells and meshes of their own, and each method has one cutoff for them and the slab. Atoms count as bonded within 1.22 times the sum of their covalent radii plus 0.1 Å, and hollows of different stacking aren't told apart. Wavenumbers are with the slab held still, so by the reduced mass the stretch of a bond to one of its atoms is too low, by up to about half where that atom is much the lighter.", "search": "The learned potential PET-MAD relaxed 112 starts, which were made by docking it at random sites. It then tried 96 changes to the lowest. Another learned potential relaxed 144 more starts. DFT relaxed 4 of the proposed structures.", "known_errors": ["Against 9 binding energies of H, O and small molecules on Ru, Rh and Ir, derived from measurements, the mean absolute error was 0.33 eV (29% of the mean size) in rev-vdW-DF2, 0.49 (43%) in r²SCAN+rVV10, 0.33 (29%) in optB88-vdW and 0.29 (25%) in RPBE. In rev-vdW-DF2, all of them were too strong. RPBE's error is mostly that of NH₃ and two alkanes, which it binds too weakly or not at all. In rev-vdW-DF2, 7 differences between them of over 0.2 eV (0.61 on average) were 25% off, and 100% had the right sign. So rev-vdW-DF2 missed our pass mark (0.2 eV and 25%, with differences under 50% off and 85% right in sign). Trends between faces are barely tested. No measured case had a halogen, a precursor or a large ligand, or was on Mo or a compound.", "In all 26 whole reactions that were checked against tabulated enthalpies (of metal halides, carbonyls and RuO₄), all four methods put the way from the gaseous precursor to the film too far uphill, by a mean 1.6 to 1.9 eV a molecule (47% to 57% of the mean size). Their spread doesn't show this error, and how it's shared among the steps is unknown.", "A random 75 early fragments were searched again, about three times as hard and from another seed. In rev-vdW-DF2 that found a state over 0.1 eV lower (3% of a mean formation energy) in 6 of them, by at most 0.8 eV. The larger ones among them had had about 50 to 65 starts on PET-MAD, where later ones have 112."], "first_starts_that_became_something_else_on_PET-MAD": {"Al(EtCp)Cl* + Cl*": 33, "Al(EtCp)* + 2 Cl*": 2, "Al(CH3CH2CCHCHCHCH)Cl2*": 1}, "adsorption_energy_eV": {"reaction": "Al(EtCp)Cl2(g) → Al(EtCp)Cl2*", "rev-vdW-DF2": -1.73, "r²SCAN+rVV10": -1.76, "optB88-vdW": -1.85, "RPBE": -0.18, "range": "1.67 eV, 121% of their mean size (0.12 eV without RPBE)", "signs": "agree"}, "formation_energy_eV": {"reaction": "Al(solid) + 7 CH4(g) + 2 HCl(g) → Al(EtCp)Cl2* + 10.5 H2(g)", "rev-vdW-DF2": 2.99, "r²SCAN+rVV10": 3.69, "optB88-vdW": 2.63, "RPBE": 5.72, "range": "3.09 eV, 82% of their mean size (1.06 eV without RPBE)", "signs": "agree"}, "desorption": {"about": "Whole, by detailed balance with an ideal gas, assuming that every collision sticks with no barrier, on 15 sites a nm². It may react sooner. The adsorbate's atoms vibrate harmonically on a rigid slab, with imaginary modes and those under 50 cm⁻¹ raised to that, which understates the entropy of what is loosely bound.", "°C": [200, 300, 400], "rev-vdW-DF2_zero_point_change_on_adsorbing_eV": -0.03, "free_energy_of_adsorption_at_10_Pa_eV": {"rev-vdW-DF2": [-0.4, -0.12, 0.14], "r²SCAN+rVV10": [-0.42, -0.15, 0.12], "optB88-vdW": [-0.52, -0.24, 0.02]}, "log10_rate_constant_per_s": {"rev-vdW-DF2": [-0.4, 2.6, 4.8], "r²SCAN+rVV10": [-0.7, 2.4, 4.6], "optB88-vdW": [-1.7, 1.6, 3.9], "range": [1.3, 1.0, 0.9]}, "unbound_at_this_structure_or_too_weakly_bound_for_a_rate_in": ["RPBE"]}, "in_rev-vdW-DF2": {"bonded": "Al to 2 Al and 1 Ni; Cl to 1 Al (×2)", "bonds_to_the_slab_Å": {"Al1–Ni(s)": [2.31], "Al1–Al(s)": [3.0, 3.01], "Cl18–Al(s)": [2.5], "Cl19–Al(s)": [2.49]}, "own_bonds_Å": {"C2–C6": 1.53, "C6–C9": 1.5, "Al1–C10": 2.03, "C9–C10": 1.47, "C10–C12": 1.46, "C12–C14": 1.38, "C9–C16": 1.39, "C14–C16": 1.44, "Al1–Cl18": 2.29, "Al1–Cl19": 2.3}, "bader_charge_e": -0.27, "bader_charges_e": {"Al1": 2.09, "C2": 0.03, "C6": 0.05, "C9": -0.06, "C10": -0.55, "C12": -0.1, "C14": -0.1, "C16": -0.09, "Cl18": -0.85, "Cl19": -0.85}, "work_function_eV": {"clean": 4.87, "with_it": 4.65}, "d_band_centre_of_the_bonded_atoms_when_clean_eV": -1.54, "largest_move_of_a_slab_atom_Å": 0.1, "wavenumbers_cm-1": "7i 46 55 56 77 91 96 119 120 135 142 162 204 221 236 293 323 334 405 455 588 613 650 737 755 787 815 823 877 895 973 986 1015 1046 1059 1083 1141 1218 1249 1275 1328 1361 1374 1410 1426 1442 1452 1496 2866 2925 2933 2991 3013 3018 3112 3125 3132", "poses_and_their_eV_above_it_on_the_structures_mesh": [["Al to 2 Al and 1 Ni; Cl to 1 Al (×2)", 0.0], ["Al to 2 Al and 1 Ni; Cl to 1 Al (×2)", 0.04], ["Al to 2 Al and 2 Ni; Cl to 1 Ni; Cl to 1 Al", 0.18]], "structure_Å": "Al1 0.00 0.00 2.09; C2 -4.63 0.66 3.77; H3 -5.33 -0.16 3.98; H4 -4.74 1.42 4.56; H5 -4.93 1.12 2.81; C6 -3.19 0.15 3.71; H7 -3.13 -0.65 2.93; H8 -2.93 -0.36 4.65; C9 -2.17 1.21 3.42; C10 -0.73 1.07 3.66; H11 -0.35 0.46 4.49; C12 -0.13 2.37 3.36; H13 0.92 2.63 3.50; C14 -1.14 3.21 2.89; H15 -1.02 4.25 2.61; C16 -2.39 2.49 2.93; H17 -3.35 2.92 2.68; Cl18 2.23 -0.24 2.57; Cl19 -0.52 -2.19 2.57; Al(s) 2.16 -0.56 0.09; Al(s) -0.23 -2.25 0.10; Ni(s) -0.23 0.29 -0.19"}, "run_times": ["a search for a fragment's poses with the learned potential PET-MAD (131 atoms): 1,099 s on 16 vCPUs (AMD EPYC).", "relaxations with a learned potential, and not DFT (131 atoms): 26 s on one shared H100.", "rev-vdW-DF2 relaxation of a slab, 5 runs (112 to 131 atoms): 39 to 602 s each on 16 vCPUs (AMD EPYC).", "rev-vdW-DF2 single point on a slab, with a search for lower electronic states, 3 runs (112 to 131 atoms): 30 to 447 s each on 16 vCPUs (AMD EPYC).", "r²SCAN+rVV10 single point on a slab, with a search for lower electronic states, 2 runs (112 to 131 atoms): 181 to 288 s each on 16 vCPUs (AMD EPYC).", "optB88-vdW single point on a slab, with a search for lower electronic states, 2 runs (112 to 131 atoms): 49 to 101 s each on 16 vCPUs (AMD EPYC).", "RPBE single point on a slab, with a search for lower electronic states, 2 runs (112 to 131 atoms): 39 to 96 s each on 16 vCPUs (AMD EPYC).", "rev-vdW-DF2 force constants of an adsorbate by finite differences in the DFT code, 4 runs (131 atoms): 517 to 1,247 s each on 16 vCPUs (AMD EPYC)."]}